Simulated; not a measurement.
{"formula": "C6H17AsN2O5", "space_group": "P-1", "property": "orbital make-up of the electronic states", "method": {"name": "r²SCAN+rVV10, with Löwdin's projections of the states", "program": "our DFT code", "known_error": "In our tests on 61 crystals, our DFT code and VASP agreed within 0.05 eV on a centre and 1 point on a share nine times in ten, but another choice of orbitals often changes a share by 10 to 60% of itself, and typically moves a centre by 0.1 eV, or by 0.3 for an early metal's d and 0.7 for a metal's p."}, "notes": ["Our DFT code projects the states on free atoms' orbitals, made orthogonal by Löwdin's method, and our own script averages over energy, so counts and shares are approximate.", "A shell's centre is the mean energy of the middle 80% of its filled states, over all its element's atoms, and its marks are the means around their 10% and 90% points. Its count includes its share of the bonds, so a formally empty shell has one too.", "Energies are from the valence-band top, and states are counted down to −12 eV, or −17 for As 4s. A shell may have gaps between its marks, so its centre is a mean and needn't be a level. Weight in a distant band can pull a mark far out, and the centre too.", "The shares of the highest filled and the lowest empty state are means over any states that are degenerate with them. Those within 0.3 eV can differ, since a flatter band nearby can outweigh that state.", "The rest of the states lies in shells that aren't named, such as most elements' outer s, or in no orbital, as between the atoms.", "The remaining notes are on the crystal's structure and ground state.", "In a crystal of molecules, the gap in r²SCAN+rVV10 was typically 35 to 45% narrower than by G₀W₀ in our tests."], "caution": "Some of these results are doubtful; see the notes after them.", "values": {"filled_shells": {"C 2p": {"electrons_per_atom": 3.0, "centre_eV": -5.12, "lower_mark_eV": -9.1, "upper_mark_eV": -2.4}, "H 1s": {"electrons_per_atom": 0.6, "centre_eV": -5.73, "lower_mark_eV": -10.5, "upper_mark_eV": -2.6}, "As 4s": {"electrons_per_atom": 0.5, "centre_eV": -9.23, "lower_mark_eV": -10.0, "upper_mark_eV": -6.1}, "As 4p": {"electrons_per_atom": 1.2, "centre_eV": -5.14, "lower_mark_eV": -7.6, "upper_mark_eV": -2.9}, "O 2p": {"electrons_per_atom": 5.0, "centre_eV": -3.08, "lower_mark_eV": -7.4, "upper_mark_eV": -1.1}, "N 2p": {"electrons_per_atom": 3.5, "centre_eV": -5.69, "lower_mark_eV": -11.2, "upper_mark_eV": -0.4}}, "shares_within_0.3_eV_of_the_valence_band_top_percent": {"N 2p": 50, "C 2p": 25, "O 2p": 9, "H 1s": 7, "the rest": 8}, "shares_within_0.3_eV_of_the_conduction_band_bottom_percent": {"H 1s": 29, "As 4s": 22, "O 2p": 17, "C 2p": 6, "N 2p": 1, "the rest": 26}, "shares_of_the_highest_filled_state_percent": {"N 2p": 51, "C 2p": 26, "O 2p": 9, "H 1s": 7, "the rest": 8}, "shares_of_the_lowest_empty_state_percent": {"H 1s": 31, "As 4s": 20, "O 2p": 15, "C 2p": 5, "N 2p": 1, "the rest": 28}}, "structure": {"cell": {"a": 6.801, "b": 8.844, "c": 9.202, "alpha": 91.27, "beta": 103.34, "gamma": 111.56}, "sites": [["C", "2i", 0.0234, 0.1035, 0.1607], ["C", "2i", 0.0265, 0.6415, 0.8498], ["C", "2i", 0.0653, 0.3928, 0.3224], ["C", "2i", 0.0842, 0.1229, 0.3339], ["C", "2i", 0.2573, 0.8436, 0.6634], ["C", "2i", 0.3235, 0.8897, 0.8353], ["H", "2i", 0.0061, 0.4757, 0.3711], ["H", "2i", 0.0159, 0.0061, 0.3769], ["H", "2i", 0.0371, 0.2584, 0.5054], ["H", "2i", 0.0543, 0.0258, 0.8827], ["H", "2i", 0.105, 0.4102, 0.0946], ["H", "2i", 0.1488, 0.5885, 0.8872], ["H", "2i", 0.1164, 0.7846, 0.2407], ["H", "2i", 0.1677, 0.1598, 0.1184], ["H", "2i", 0.2099, 0.8344, 0.0971], ["H", "2i", 0.2435, 0.4415, 0.356], ["H", "2i", 0.2599, 0.1778, 0.3842], ["H", "2i", 0.3101, 0.9504, 0.6035], ["H", "2i", 0.3184, 0.7536, 0.6303], ["H", "2i", 0.3866, 0.0219, 0.8636], ["H", "2i", 0.4484, 0.845, 0.8893], ["H", "2i", 0.4178, 0.7646, 0.2787], ["H", "2i", 0.4664, 0.3874, 0.1027], ["As", "2i", 0.3505, 0.3528, 0.7768], ["O", "2i", 0.0919, 0.3019, 0.6785], ["O", "2i", 0.2523, 0.8386, 0.2089], ["O", "2i", 0.3844, 0.29, 0.9455], ["O", "2i", 0.4661, 0.2742, 0.6616], ["O", "2i", 0.4825, 0.5632, 0.7877], ["N", "2i", 0.0132, 0.7662, 0.6144], ["N", "2i", 0.1323, 0.8188, 0.8974]], "relaxed_in": "r²SCAN+rVV10", "starting_structure": "a measured one from the Crystallography Open Database"}, "ground_state": {"method": "r²SCAN+rVV10", "program": "our DFT code", "energy_above_hull_meV_per_atom": 143, "magnetic_order": "none"}, "notes_on_the_results": {"notes": ["What a shell has below the lowest energy that is counted, as in the 2s bands of N, O and F, is left out, so its count can be short. That limit may run through a band here, so the marks and centres of H 1s and N 2p may depend on it."]}, "run_times": {"this_property": ["Our DFT code, r²SCAN+rVV10 single point with density of states (62 atoms, 36 k-points, 441-point k-mesh for the density of states): 3.5 min on 16 vCPUs (Intel Xeon)."]}}